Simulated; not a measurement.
{"formula": "RhPtSb", "space_group": "F-43m", "property": "orbital make-up of the electronic states", "method": {"name": "r²SCAN, with Löwdin's projections of the states", "program": "our DFT code", "known_error": "In our tests on 61 crystals, our DFT code and VASP agreed within 0.05 eV on a centre and 1 point on a share nine times in ten, but another choice of orbitals often changes a share by 10 to 60% of itself, and typically moves a centre by 0.1 eV, or by 0.3 for an early metal's d and 0.7 for a metal's p."}, "notes": ["Our DFT code projects the states on free atoms' orbitals, made orthogonal by Löwdin's method, and our own script averages over energy, so counts and shares are approximate.", "A shell's centre is the mean energy of the middle 80% of its filled states, over all its element's atoms, and its marks are the means around their 10% and 90% points. Its count includes its share of the bonds, so a formally empty shell has one too.", "Energies are from the Fermi level, and states are counted down to −12 eV, or −17 for Sb 5s and Sb 5p. A shell may have gaps between its marks, so its centre is a mean and needn't be a level. Weight in a distant band can pull a mark far out, and the centre too.", "Densities of states are of both spins, and are converged to about 5%, except beside narrow peaks and in dips. Those at the Fermi level are averaged over about 0.1 eV, so beside a steep edge they take in its tail.", "The rest of the states lies in shells that aren't named, such as most elements' outer s, or in no orbital, as between the atoms. Most metals' empty p shells aren't projected on, so their neighbours' counts and shares take in part of that weight.", "These states are calculated without spin–orbit coupling, which would split Pt 5d and Sb 5p."], "structure": {"cell": {"a": 6.071}, "sites": [["Rh", "4a", 0, 0, 0], ["Pt", "4b", 0.5, 0.5, 0.5], ["Sb", "4c", 0.25, 0.25, 0.25]], "relaxed_in": "r²SCAN", "starting_structure": "a calculated one from the Open Quantum Materials Database"}, "values": {"filled_shells": {"Rh 4d": {"electrons_per_atom": 8.5, "centre_eV": -2.73, "lower_mark_eV": -5.3, "upper_mark_eV": -1.3}, "Pt 5d": {"electrons_per_atom": 9.1, "centre_eV": -4.01, "lower_mark_eV": -6.0, "upper_mark_eV": -2.1}, "Sb 5s": {"electrons_per_atom": 1.5, "centre_eV": -11.26, "lower_mark_eV": -12.1, "upper_mark_eV": -5.7}, "Sb 5p": {"electrons_per_atom": 3.2, "centre_eV": -5.33, "lower_mark_eV": -6.9, "upper_mark_eV": -1.9}}, "states_at_the_fermi_level_per_eV_per_atom": 0.83, "mean_states_per_eV_per_atom_in_ranges_from_the_fermi_level": {"−1.5 to 0 eV": 0.41, "−0.3 to 0 eV": 0.41, "0 to 0.3 eV": 0.82, "0 to 1.5 eV": 0.56}, "shares_at_the_fermi_level_percent": {"Rh 4d": 48, "Pt 5d": 21, "Sb 5p": 19, "Sb 5s": 2, "the rest": 10}, "states_at_the_fermi_level_per_eV_per_atom_of_its_element": {"Rh 4d": 1.18, "Pt 5d": 0.53, "Sb 5s": 0.041, "Sb 5p": 0.47}}, "ground_state": {"method": "r²SCAN", "program": "our DFT code", "energy_above_hull_meV_per_atom": 68, "magnetic_order": "none"}, "notes_on_the_results": {"notes": ["Within 1.5 eV of the Fermi level the density of states, per eV and atom and averaged over about 0.1 eV, is highest (0.94) at the lower end of that range. Within 1.5 eV of the Fermi level it is lowest (0.19) at −0.45 eV."]}, "run_times": {"this_property": ["Our DFT code, r²SCAN single point with density of states (3 atoms, 10×10×10 k-mesh, 19×19×19 k-mesh for the density of states): 23 s on 4 vCPUs (Intel Xeon)."]}}